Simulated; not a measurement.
{"formula": "RhPtGe2", "space_group": "P2_1/m", "property": "relaxed structure and formation energy", "method": {"name": "r²SCAN", "program": "our DFT code", "known_error": "On alloys and other crystals with few anions or none in our tests, it missed measured formation enthalpies by 0.05 eV per atom and volumes by 1.5% on average. Its competing phases and elements may have used any of our builds. Put on one zero, their energies agreed within 0.13 meV per atom in nine of ten, but about one magnetic run in fifty ended in another state."}, "notes": ["A learned potential took the relaxation's first steps, and DFT finished it. No distortion of lower symmetry was looked for, except any that an order of spins or orbitals brings, so the crystal may be unstable against one.", "The values with spin–orbit coupling rest on a further run, with no atom moved. All the others leave it out. In our tests on six compounds, our DFT code and VASP differed by 0.01 eV per atom on average in the coupling's effect on the formation energy.", "The hull is built from a list of measured and predicted phases of these elements, in the same method. Most of those were relaxed by a learned potential and then loosely by DFT, which in a few left the potential's cell as it was.", "In our tests the cohesive energies of 22 transition metals missed by 0.4 eV per atom on average, and a compound carries its elements' errors in proportion.", "The states at the Fermi level are averaged over about 0.1 eV.", "A label such as Ge1 counts that element's sites, in the structure's order.", "The formation energy is relative to fcc Rh, fcc Pt and diamond Ge.", "Our list of phases has no other structure of this formula, so none was compared."], "structure": {"cell": {"a": 5.542, "b": 3.631, "c": 6.257, "beta": 90.32}, "sites": [["Rh", "2e", 0.0001, 0.25, 0.3005], ["Pt", "2e", 0.5009, 0.25, 0.2031], ["Ge", "2e", 0.1798, 0.25, 0.9198], ["Ge", "2e", 0.7006, 0.25, 0.5831]], "relaxed_in": "r²SCAN", "before_relaxation": {"source": "a calculated one from the Open Quantum Materials Database", "space_group": "P2_1/m", "cell": {"a": 5.583, "b": 3.666, "c": 6.31, "beta": 90.36}, "sites": [["Rh", "2e", 0.0011, 0.25, 0.3009], ["Pt", "2e", 0.5017, 0.25, 0.2023], ["Ge", "2e", 0.1796, 0.25, 0.9188], ["Ge", "2e", 0.7001, 0.25, 0.5839]]}}, "values": {"formation_energy_eV_per_atom": -0.569, "energy_above_hull_meV_per_atom": 0, "cohesive_energy_eV_per_atom": 5.29, "band_gap_eV": 0.0, "states_at_fermi_level_per_eV_per_atom": 0.14, "unenhanced_sommerfeld_coefficient_mJ_per_K2_per_mol_of_atoms": 0.33, "density_g_per_cm3": 11.69, "volume_Å3_per_atom": 15.74, "magnetic_order": "none", "formation_energy_with_spin_orbit_eV_per_atom": -0.554, "band_gap_with_spin_orbit_eV": 0.0, "states_at_fermi_level_with_spin_orbit_per_eV_per_atom": 0.14, "dimensions_of_bonding": 3, "is_polar": false, "nearest_neighbours_Å": {"Rh–Ge": 2.43, "Pt–Ge": 2.5}, "neighbours": {"Rh": "6 Ge at 2.43 to 2.59 Å, 2 Pt at 2.83 and 2.84 Å and 2 Rh at 3.09 Å", "Pt": "6 Ge at 2.50 to 2.65 Å, 2 Rh at 2.83 and 2.84 Å and 2 Pt at 3.12 Å", "Ge1": "3 Rh (2 at 2.48 and 1 at 2.59 Å), 3 Pt (1 at 2.50 and 2 at 2.65 Å) and 2 Ge at 2.88 Å", "Ge2": "3 Rh (1 at 2.43 and 2 at 2.56 Å) and 3 Pt (2 at 2.52 and 1 at 2.62 Å)"}, "lowest_mixture_of_other_formulas": [{"formula": "Rh3PtGe4", "space_group": "Pm", "share_of_atoms": 0.5, "formation_energy_eV_per_atom": -0.572, "structure_is_from": "OQMD"}, {"formula": "RhPt3Ge4", "space_group": "Pm", "share_of_atoms": 0.5, "formation_energy_eV_per_atom": -0.525, "structure_is_from": "OQMD"}], "energy_above_that_mixture_meV_per_atom": -20}, "notes_on_the_results": {"notes": ["The relaxed crystal is itself among the listed phases, one from OQMD.", "No lower state came from starting with parallel spins."]}, "run_times": {"relaxation_and_ground_state": ["The learned potential PET-MAD, first guess at the structure, which DFT may not use (8 atoms): 16 s on 4 vCPUs (AMD EPYC).", "Our DFT code, r²SCAN single point, 4 runs (8 atoms): from 11 s (72 k-points, spin-polarised) to 18 s (240 k-points, spin-polarised, light settings) on 4 vCPUs (AMD EPYC), summing to 55 s.", "Our DFT code, r²SCAN single point (8 atoms, 672 k-points): 10 s on 16 vCPUs (AMD EPYC).", "Our DFT code, r²SCAN relaxation, 2 runs (8 atoms, 6 steps): 11 s (288 k-points) and 22 s (672 k-points) on 16 vCPUs (AMD EPYC).", "Our DFT code, r²SCAN single point with band energies (8 atoms, 360 k-points, bands at 468 k-points): 13 s on 16 vCPUs (AMD EPYC).", "Our DFT code, r²SCAN single point with density of states (8 atoms, 160 k-points, 1,280-point k-mesh for the density of states): 14 s on 16 vCPUs (AMD EPYC).", "Our DFT code, r²SCAN+SOC single point with density of states (8 atoms, 160 k-points, 1,280-point k-mesh for the density of states): 37 s on 16 vCPUs (AMD EPYC).", "Together these used 33 vCPU-minutes."]}}